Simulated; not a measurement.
{"formula": "Nb3Pb", "space_group": "Pm-3n", "property": "relaxed structure and ground state", "method": {"name": "r²SCAN", "program": "dft", "spin_orbit_shift_from": {"band gap": "r²SCAN+SOC", "formation energy": "r²SCAN+SOC"}, "in_general": "The crystal is relaxed with density functional theory in a plane-wave PAW code, using r²SCAN, a meta-GGA functional, with spin. DFT starts from a learned potential's guess (PET-MAD or PET-OMat) where that lies near the starting structure, and from the starting structure too where the guess goes far. A few collinear magnetic orders are tried wherever a moment survives, and the relaxation keeps the starting symmetry unless such an order lowers it. All this is at 0 K, for perfectly ordered crystals, without zero-point energy, spin–orbit coupling, a Hubbard U or long-range dispersion forces."}, "notes": ["This is the lowest state found from seven collinear starts."], "caution": "Some of these results are doubtful; see the notes after them.", "structure": {"cell": {"a": 5.352}, "sites": [["Nb", "6c", 0.25, 0, 0.5], ["Pb", "2a", 0, 0, 0]], "relaxed_in": "r²SCAN", "starting_structure": "a measured one from the Crystallography Open Database", "before_relaxation": {"space_group": "Pm-3n", "cell": {"a": 5.27}, "sites": [["Nb", "6c", 0.25, 0, 0.5], ["Pb", "2a", 0, 0, 0]]}}, "values": {"volume_Å3_per_atom": 19.16, "density_g_per_cm3": 10.53, "formation_energy_eV_per_atom": 0.027, "cohesive_energy_eV_per_atom": 5.5, "band_gap_eV": 0.0, "formation_energy_with_spin_orbit_eV_per_atom": 0.024, "band_gap_with_spin_orbit_eV": 0.0, "magnetic_order": "ferromagnetic", "net_spin_moment_μB_per_formula_unit": 0.32, "largest_atomic_spin_moment_μB": 0.06}, "measured": ["Measured at an unlisted temperature: a = 5.270 Å (Monatshefte für Chemie 94, 473, 1963; COD 1523834). The relaxed volume is 4.7% larger."], "notes_on_the_results": {"notes": ["Relaxed Nb₃Pb: space group Pm-3n, 8 atoms in the primitive cell, 19.16 Å³ per atom, 10.53 g/cm³", "Neighbours: Nb has 10 Nb (2 at 2.68 and 8 at 3.28 Å) and 4 Pb at 2.99 Å. Pb has 12 Nb at 2.99 Å [icosahedron].", "Formation energy: 0.027 eV per atom, from bcc Nb (space group Im-3m) and fcc Pb (space group Fm-3m).", "Magnetism: ferromagnetic, with a net moment of 0.32 μB per formula unit (μ₀M = 0.048 T). The moments within atomic spheres, whose radii are about 0.4 of each atom's shortest bond and so grow with it, are Nb 0.06 μB. DFT often gives a metal weak moments that the real one lacks, so these may not be real.", "Band gap (r²SCAN): none, so it is a metal. The density of states at the Fermi level, averaged over about 0.1 eV, is 1.49 per eV per atom. Its spin polarisation is 16%, in favour of the minority spin.", "In r²SCAN it is a metal with spin–orbit coupling and without it. The density of states isn't corrected, since the ground state and the runs with and without the coupling don't all have the same net moment, which may or may not be the coupling's doing.", "In r²SCAN the coupling lowers the formation energy by 0.003 eV per atom, to 0.024."]}, "run_times": {"this_calculation": ["r²SCAN single point, 8 runs: from 6 s (8 atoms, 256 k-points, light settings) to 29 s (16 atoms, 128 k-points, spin-polarised, light settings) on 4 vCPUs, summing to 2.3 min.", "r²SCAN single point (16 atoms, 128 k-points, spin-polarised, light settings): 11 s on 16 vCPUs (Intel Xeon).", "r²SCAN relaxation, 2 runs (8 atoms, 256 k-points, spin-polarised, 4 steps): 14 to 35 s each on 4 vCPUs.", "r²SCAN single point with band energies, 2 runs (8 atoms, 9×9×9 k-mesh, bands at 68 k-points, spin-polarised): 8 to 9 s each on 16 vCPUs (Intel Xeon).", "r²SCAN single point with density of states, 2 runs (8 atoms, 128 k-points, 1,024-point k-mesh for the density of states, spin-polarised): 35 to 38 s each on 4 vCPUs (Intel Xeon).", "r²SCAN+SOC single point with density of states (8 atoms, 128 k-points, 1,024-point k-mesh for the density of states): 1.7 min on 16 vCPUs (Intel Xeon).", "Together these used 52 vCPU-minutes."]}}